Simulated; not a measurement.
{"formula": "BeNiPdO4", "space_group": "Imma", "property": "effective masses", "method": {"name": "r²SCAN+U without spin–orbit coupling or phonons, as the bare bands' conductivity masses, averaged over each edge's carriers at 300 K", "program": "The DFT code and BoltzTraP2 26.3.1", "known_error": "We have no test on magnets, whose masses depend strongly on the functional and the U."}, "notes": ["A carrier's mass is the harmonic mean over directions.", "The distance to the next band is the least at one k-point, among the states within 0.1 eV of the edge.", "The moments are held in their order, which a real crystal may have lost at 300 K. Another order, even of nearly the same energy, can halve or double a heavy mass.", "Values are capped at 50 mₑ. A heavier mass is only rough, and the interpolation's noise can make it far too light.", "These masses can depend strongly on the U, and with the same U two codes differed by a quarter in one of our tests. Real carriers in such a crystal may hop as small polarons, which are left out.", "The remaining notes are on the crystal's structure and ground state.", "In our tests on oxides of divalent Mn or Ni, the gap in r²SCAN with a U was mostly too narrow, by up to 1.8 eV.", "r²SCAN+U can choose the wrong magnetic order, or give one to a crystal that really has none."], "caution": "Some of these results are doubtful; see the notes after them.", "structure": {"cell": {"a": 5.604, "b": 5.757, "c": 8.079}, "sites": [["Be", "4e", 0, 0.25, 0.6478], ["Ni", "4c", 0.25, 0.25, 0.25], ["Pd", "4a", 0, 0, 0], ["O", "8h", 0, 0.0067, 0.7514], ["O", "8i", 0.2488, 0.25, 0.5065]], "relaxed_in": "r²SCAN+U (U = 2.4 eV on Ni)", "starting_structure": "a calculated one from the Alexandria database"}, "values": {"electron_mass_mₑ": 0.73, "electron_masses_by_direction_mₑ": {"along a": 0.61, "along b": 0.78, "along c": 0.84}, "electron_density_of_states_mass_mₑ": 1.8, "effective_density_of_conduction_states_at_300_K_per_cm3": 5.8e+19, "distance_to_the_next_conduction_band_of_its_spin_eV": 0.0, "hole_mass_mₑ": 2.2, "hole_masses_by_direction_mₑ": {"along a": 0.85, "along b": 5.5, "along c": "over 50"}, "hole_density_of_states_mass_mₑ": 4.5, "effective_density_of_valence_states_at_300_K_per_cm3": 2.4e+20, "distance_to_the_next_valence_band_of_its_spin_eV": 0.34}, "ground_state": {"method": "r²SCAN+U", "program": "dft", "energy_above_hull_meV_per_atom": 101, "magnetic_order": "antiferromagnetic"}, "notes_on_the_results": {"notes": ["Two bands of one spin meet at the conduction bottom, to within 5 meV.", "Holes: 0.85 mₑ along a, 5.51 along b and 210 along c, with a harmonic mean of 2.20. Their density-of-states mass, with all bands and valleys, is 4.46 mₑ. At the edge's own wavevector, the next band of its spin lies 0.42 eV lower. Among the states within 0.1 eV of the edge, that vertical distance falls to about 0.34 eV.", "The gap of these bands, 0.33 eV, is well under HSE06's, 1.50, but HSE06 can overstate the gaps of such compounds, so either may be the nearer.", "The real crystal may be a metal, without these band edges.", "The magnetic cell is twice as large as the crystal's primitive cell. That folds the bands, so the next band can be the same one, brought from another wavevector."]}, "run_times": {"this_property": ["r²SCAN+U single point with band energies, 7 runs (28 atoms, 150 k-points, spin-polarised): from 19 s (bands at 1 k-point) to 2.2 min (bands at 255 k-points) on 16 vCPUs (Intel Xeon), summing to 9.7 min.", "BoltzTraP2, band interpolation and Boltzmann transport (28 atoms, 12 bands, 608 irreducible k-points): 26 s on 4 vCPUs (AMD EPYC).", "Together these used 2.6 vCPU-hours."]}}